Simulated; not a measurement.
{"formula": "Sr2NdSbO6", "space_group": "P2_1/c", "property": "electric field gradients and quadrupole couplings", "method": {"name": "r²SCAN", "program": "our DFT code", "known_error": "In our tests on 74 crystals, 83 quadrupole couplings of various elements lay typically 10% from the measured ones, and within 25% four times in five, though small ones can be far off."}, "notes": ["The gradients are for atoms at rest. Vzz is the tensor's principal value of largest size. A coupling is the size of eQVzz/h, for the isotope's tabulated quadrupole moment Q (Stone, IAEA, INDC(NDS)-0833, 2021). A site's number counts its element's sites in the structure's order.", "Spin–orbit coupling is left out, which can move the gradients at and beside Sb. In our tests it moved some heavy elements' by next to nothing, and Bi's in Bi₂Se₃ by over half.", "Any hyperfine field from the 4f moments of Nd is left out.", "The remaining notes are on the crystal's structure and ground state.", "Nd is calculated as trivalent, with its 4f electrons held in the core, so their moment and levels are left out. Its PAW file is pslibrary's, regenerated with an added f projector that was set by agreement with VASP.", "The gap in r²SCAN is usually too narrow, but the 4f levels that are left out, above all Pr's and Tb's, can really lie inside a wide gap, and make the real one narrower still.", "The ground state's values with spin–orbit coupling are our DFT code's without it, plus the changes that VASP finds in r²SCAN, since our DFT code can't add it with our PAW files that hold 4f electrons in the core."], "caution": "Some of these results are doubtful; see the notes after them.", "structure": {"cell": {"a": 5.883, "b": 6, "c": 10.21, "beta": 124.8}, "sites": [["Sr", "4e", 0.2612, 0.0418, 0.75], ["Nd", "2a", 0, 0, 0], ["Sb", "2d", 0.5, 0, 0.5], ["O", "4e", 0.1817, 0.0314, 0.2716], ["O", "4e", 0.2735, 0.6894, 0.045], ["O", "4e", 0.3669, 0.2281, 0.0513]], "relaxed_in": "r²SCAN", "starting_structure": "a calculated one from the Open Quantum Materials Database"}, "values": {"sites": {"Sr": {"Vzz_1e21_V_per_m2": -5.08, "asymmetry": 0.11, "isotope": "87Sr", "quadrupole_coupling_size_MHz": 37.4, "highest_NQR_line_MHz": 6.23}, "Nd": {"Vzz_1e21_V_per_m2": null}, "Sb": {"Vzz_1e21_V_per_m2": 1.19, "asymmetry": 0.98, "isotope": "121Sb", "quadrupole_coupling_size_MHz": 15.6, "highest_NQR_line_MHz": 4.13}, "O1": {"Vzz_1e21_V_per_m2": 7.1, "asymmetry": 0.14, "isotope": "17O", "quadrupole_coupling_size_MHz": 4.4, "highest_NQR_line_MHz": 1.31}, "O2": {"Vzz_1e21_V_per_m2": 6.82, "asymmetry": 0.3, "isotope": "17O", "quadrupole_coupling_size_MHz": 4.22, "highest_NQR_line_MHz": 1.24}, "O3": {"Vzz_1e21_V_per_m2": 6.88, "asymmetry": 0.32, "isotope": "17O", "quadrupole_coupling_size_MHz": 4.26, "highest_NQR_line_MHz": 1.25}}}, "ground_state": {"method": "r²SCAN", "program": "our DFT code", "energy_above_hull_meV_per_atom": 0, "magnetic_order_without_4f_moments": "none"}, "notes_on_the_results": {"notes": ["In 10²¹ V/m², Vzz comes out as +3.39 (asymmetry 0.41) at Nd. That isn't given as a value, since the 4f electrons are frozen as a round shell, which leaves out their own gradient.", "By Löwdin's projections, Sb's p orbital along the axis of Vzz holds 0.59 electrons, and the two across it 0.60 each on average. These counts move charge from anions to cations, so they compare only between sites with like neighbours, and to about 0.03 electron. In our tests an imbalance of under 0.2 electron followed the gradient poorly.", "Where the asymmetry is near 1, Vzz's sign and axis say little.", "The remaining notes are on the crystal's structure and ground state.", "Learned potentials relaxed some other structures of this formula and put them higher, and DFT didn't calculate them, so one may still be lower."]}, "run_times": {"this_property": ["Our DFT code, r²SCAN single point with electric field gradients (20 atoms, 140 k-points): 11 s on 16 vCPUs (AMD EPYC).", "Our DFT code, r²SCAN single point (20 atoms, 140 k-points): 15 s on 16 vCPUs (AMD EPYC).", "Together these used 6.9 vCPU-minutes."]}}